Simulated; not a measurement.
{"material": "amorphous Hf₀.₇In₀.₃O₁.₈₅ on GaN", "family": "amorphous insulators on GaN and silicon carbide", "design": {"channel": "GaN", "host": "Hf", "guest": "In", "share": 0.3, "nitrogen": 0}, "what": "band alignment of amorphous Hf₀.₇In₀.₃O₁.₈₅ on GaN(0001)", "method": "The line-up is the mean of 10 stacks in r²SCAN, and the insulator's edges are the median of 6 vibrating cells in dielectric-dependent PBE0. All were quenched with the learned potential PET-MAD. The channel's edges are HSE06's, with spin–orbit coupling. The code is our DFT code, but for the channel's lattice and spin–orbit shift and the permittivity, which are VASP's. The interfaces are abrupt, with no interlayer. A stack has a gap if r²SCAN gives it over 0.3 eV at its one k-point. The others are averaged in, and the barriers are unsound if they are the majority. The optical permittivity is from r²SCAN in VASP.", "check_against_measurements": {"summary": "Barriers for holes were compared with 18 photoemission values from three groups, mostly of simple oxides on GaN. A change of insulator within one group's values was 0.63 eV off, against 1.03 eV for predicting no change, but among the metal oxides alone it was hardly better than predicting no change. Barriers for electrons failed the same check (1.6 eV off, no better than no change), and oxynitrides, the interface's own dipole and the other properties are unchecked.", "properties": {"barrier for holes": {"bar": "missed, with an error in a change of 0.63 eV, where 0.5 was allowed and predicting no change gives 1.03", "least_change_taken_as_resolved": "0.65 eV"}}, "failed": {"barrier for electrons": "an error in a change of 1.63 eV, against a bar of 0.50 and 1.60 for predicting no change"}}, "known_limit": "Against 12 measured cases on GaN and SiC, ten of this method's conduction edges were within about 0.8 eV, as often high as low. MgO's was about 3 eV too low, and that of an oxide of Al and Ti 1.5 eV too high. So a change in the barrier for electrons between insulators was no better than predicting none.", "caveats": ["By our own rule, a cell is partly crystallised if its cations' strongest Bragg peak is over half a perfect crystal's. Glassy ones have 0.15 to 0.4 of it, and some lie between.", "The hybrid's gaps of these glasses can miss those of real films by about 2 eV either way. Silica's is 9.9 eV against a measured 8.9 (Afanas'ev and Stesmans, 2000), and MgO's barriers on GaN are 2.3 eV for holes and 0.1 for electrons, against a measured 1.2 and 2.8 (Supardan and colleagues, 2019)."], "against_photoemission": "This very pair wasn't compared. In the check's HfO₂ on GaN, the barrier for holes is 0.31 eV above the median of 2 series of measurements (whose values span 1.3 eV). This design may miss by another amount.", "percent_of_stacks_with_a_gap": 100.0, "channel_gap_ev": 3.154, "values": {"electron_barrier_ev": 0.535, "hole_barrier_ev": 1.189, "insulator_gap_ev": 4.877, "density_g_cm3": 8.257, "optical_permittivity": 4.068}, "standard_errors_of_sampling": {"electron_barrier_ev": 0.104, "hole_barrier_ev": 0.072, "insulator_gap_ev": 0.115, "density_g_cm3": 0.102, "optical_permittivity": 0.053}, "partly_crystallised_but_counted_with_the_rest": {"stacks": "1 of 10", "cells_of_the_glass": "0 of 6"}, "definitions": "The barrier for holes is the channel's valence edge less the insulator's, and that for electrons is the insulator's conduction edge less the channel's. By our own rule, the glass's valence edge passes over one filled level for every 20 anions, which in oxides usually puts it 0.2 to 0.7 eV under the highest, and with nitrogen can put it further. Its conduction edge passes over up to as many empty levels that are spread over fewer than ten atoms.", "run_times": ["r²SCAN and HSE06 on the channel's crystal in our DFT code (4 atoms): 11 s on 16 vCPUs (Intel Xeon).", "melt, quench and vibrations of the glass with PET-MAD, 6 runs (114 atoms): 968 to 2,428 s each on 4 vCPUs (AMD EPYC, Intel Xeon).", "r²SCAN relaxation of the glass in our DFT code, 6 runs (114 atoms): 215 to 693 s each on 16 vCPUs (AMD EPYC, Intel Xeon).", "levels of the glass in our DFT code, once with HSE06 and twice with dielectric-dependent PBE0, 6 runs (114 atoms): 600 to 2,078 s each on 16 vCPUs (AMD EPYC, Intel Xeon).", "melt and quench of the insulator on the channel with PET-MAD, 10 runs (291 atoms): 812 to 2,088 s each on 16 vCPUs (AMD EPYC, Intel Xeon).", "r²SCAN relaxation of the stack in our DFT code, 10 runs (381 atoms): 445 to 1,617 s each on 16 vCPUs (AMD EPYC, Intel Xeon)."]}